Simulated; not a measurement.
{"formula": "YPO4", "space_group": "I4_1/amd", "property": "effective masses", "method": {"name": "r²SCAN without spin–orbit coupling or phonons, as the bare bands' conductivity masses, averaged over each edge's carriers at 300 K", "program": "The DFT code and BoltzTraP2 26.3.1"}, "notes": ["A carrier's mass is the harmonic mean over directions.", "The distance to the next band is the least at one k-point, among the states within 0.1 eV of the edge.", "Coordinates of k are in the reciprocal axes of the conventional cell.", "The remaining notes are on the crystal's structure and ground state.", "The gap in r²SCAN is typically 20 to 30% too narrow, by our tests."], "caution": "Some of these results are doubtful; see the notes after them.", "structure": {"origin_choice": 2, "cell": {"a": 6.904, "c": 6.025}, "sites": [["Y", "4a", 0, 0.75, 0.125], ["P", "4b", 0, 0.25, 0.375], ["O", "16h", 0, 0.0754, 0.2157]], "relaxed_in": "r²SCAN", "starting_structure": "a measured one from the Crystallography Open Database"}, "values": {"electron_mass_mₑ": 1.8, "electron_masses_by_direction_mₑ": {"in the ab plane": 1.7, "along c": 2.2}, "electron_density_of_states_mass_mₑ": 4.4, "effective_density_of_conduction_states_at_300_K_per_cm3": 2.3e+20, "conduction_bottom_at": "near k = (0.36, 0.36, 0)", "distance_to_the_next_conduction_band_eV": 0.02, "hole_mass_mₑ": 3.1, "hole_masses_by_direction_mₑ": {"in the ab plane": 2.3, "along c": 8.3}, "hole_density_of_states_mass_mₑ": 4.2, "effective_density_of_valence_states_at_300_K_per_cm3": 2.1e+20, "valence_top_at": "Γ", "distance_to_the_next_valence_band_eV": 0.07}, "ground_state": {"method": "r²SCAN", "program": "dft", "energy_above_hull_meV_per_atom": 0, "magnetic_order": "none"}, "notes_on_the_results": {"notes": ["The remaining notes are on the crystal's structure and ground state.", "Learned potentials relaxed some other structures of this formula and put them higher, and DFT didn't calculate them, so one may still be lower."], "on_the_method": {"known_error": "We have no test on bands as narrow as its holes', whose masses depend strongly on the functional, and whose real carriers often hop as small polarons, while in our tests the electrons' masses of 12 semiconductors were 8% off HSE06's."}}, "run_times": {"this_property": ["r²SCAN single point with band energies, 3 runs (12 atoms, 4×4×4 k-mesh): from 2 s (bands at 2 k-points) to 8 s (bands at 40 k-points) on 4 vCPUs, summing to 15 s.", "r²SCAN single point with band energies, 4 runs (12 atoms, 4×4×4 k-mesh): from 4 s (bands at 231 k-points) to 11 s (bands at 320 k-points) on 16 vCPUs, summing to 27 s.", "BoltzTraP2, band interpolation and Boltzmann transport (12 atoms, 5 bands, 577 irreducible k-points): 21 s on 4 vCPUs (Intel Xeon).", "Together these used 9.6 vCPU-minutes."]}}